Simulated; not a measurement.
{"formula": "SrCa3Hf4O12", "space_group": "Pm", "property": "point defect", "of": {"defect": "Cr on Hf's site", "site": ["Hf", "2c", 0.4884, 0.2531, 0.9591]}, "method": {"name": "r²SCAN supercell at one k-point, searched from several starting structures in PBEsol, corrected for its size, and set against HSE06's band edges", "program": "VASP 6.6.1, with our DFT code for the band edges and the permittivity, and pydefect 0.10.1 for the correction", "known_error": "Twenty-nine levels of Ti to Cu, nearly all in tetrahedral semiconductors, were 0.2 eV from measured ones on average, but both in gaps of over 3.5 eV were 0.8 too high; formation energies were 0.5 eV off for Schottky and Frenkel pairs, nearly all in halides, and a like calculation of neutral oxygen vacancies was 0.8 eV off."}, "notes": ["The band edges are HSE06's, by our DFT code, 6.1 eV apart. Aligned by the mean electrostatic potential, HSE06's valence-band top lies 0.73 eV below r²SCAN's, and its conduction-band bottom 0.32 eV above r²SCAN's, whose gap is 5.02 eV with the supercell's settings. These values leave out spin–orbit coupling, which narrows the ground state's gap by 0.08 eV. Unless it is said below, a deep level stays put while those edges move, so its depth changes by that edge's shift.", "Only the nearest neighbours are listed, so longer bonds may be left out.", "The remaining notes are on the crystal's structure and ground state.", "The gap in r²SCAN is typically 20 to 30% too narrow, by our tests."], "caution": "Some of these results are doubtful; see the notes after them.", "structure": {"cell": {"a": 5.61, "b": 8.022, "c": 5.752, "beta": 89.91}, "sites": [["Sr", "1a", -0.0015, 0, -0.0039], ["Ca", "1a", 0.4754, 0, 0.5063], ["Ca", "1b", 0.4986, 0.5, 0.415], ["Ca", "1b", 0.9782, 0.5, 0.9064], ["Hf", "2c", 0.4884, 0.2531, 0.9591], ["Hf", "2c", 0.9896, 0.2522, 0.4565], ["O", "1a", 0.5664, 0, 0.9201], ["O", "1a", 0.8894, 0, 0.4405], ["O", "1b", 0.0891, 0.5, 0.4894], ["O", "1b", 0.3858, 0.5, 1.0015], ["O", "2c", 0.1965, 0.2093, 0.7491], ["O", "2c", 0.2914, 0.1982, 0.2582], ["O", "2c", 0.6947, 0.3063, 0.6648], ["O", "2c", 0.7904, 0.3024, 0.1591]], "relaxed_in": "r²SCAN", "starting_structure": "a calculated one from the Materials Project"}, "values": {"stable_charges": null, "transition_levels": null}, "ground_state": {"method": "r²SCAN", "program": "our DFT code", "energy_above_hull_meV_per_atom": 8, "magnetic_order": "none"}, "notes_on_the_results": {"notes": ["Charges from +2 to −2 were calculated, in a supercell of 80 atoms whose images lie 11.2 Å apart. There, at one mean-value k-point, away from Γ, VASP relaxed 33 defect structures with PBEsol, and then, with r²SCAN, the best at each charge that the defect held. A relaxation stops, often at its first step in the second functional, once it is predicted to gain under 4 meV more in the first or 8 meV in the second, and that gain is counted. One that runs out of steps may have up to 50 meV left. The size correction (after Kumagai and Oba) uses a static permittivity of 24 to 37 by axis. Of two sites it is on the one that is lowest at a charge of +2, by 0.01 eV in PBEsol. Its other charges were started only there, and on another site its levels may differ.", "The defect's levels aren't settled, since at a charge of 0 a run didn't finish or didn't settle.", "The study goes on without counting those runs of the defect, so none of the numbers below is settled. As the Fermi level rises through the gap, the defect's charge goes from +2 to +1, then 0, then −1, then −2. (+2/+1) lies 1.37 eV above the valence-band top and 4.70 eV below the conduction-band bottom. (+1/0) lies 1.68 eV above the valence-band top and 4.39 eV below the conduction-band bottom. (0/−1) lies 2.27 eV above the valence-band top and 3.80 eV below the conduction-band bottom. (−1/−2) lies 5.60 eV above the valence-band top and 0.47 eV below the conduction-band bottom.", "At a charge of +2, it has 6 O at 1.84 to 1.90 Å, where Hf had 6 O at 2.07 to 2.09 Å. At a charge of +1, with one unpaired electron and 81% of the atoms' spin on one Cr, it has 6 O at 1.82 to 2.00 Å, where Hf had 6 O at 2.07 to 2.09 Å. At a charge of 0, with two unpaired electrons and 92% of the atoms' spin on one Cr, it has 6 O at 1.90 to 2.02 Å, where Hf had 6 O at 2.07 to 2.09 Å. At a charge of −1, with three unpaired electrons and 97% of the atoms' spin on one Cr, it has 6 O at 2.01 to 2.05 Å, where Hf had 6 O at 2.07 to 2.09 Å. At a charge of −2, with four unpaired electrons and 94% of the atoms' spin on one Cr, it has 6 O at 2.07 to 2.25 Å, where Hf had 6 O at 2.07 to 2.09 Å.", "Formation energy, not settled: 0.34 eV with the Fermi level in mid-gap (−1.95 eV at the valence-band top and −3.17 eV at the conduction-band bottom), under the conditions of growth that favour the defect most, with chemical potentials, counted from the elements at 0 K, of −3.76 eV for Cr and −8.41 eV for Hf, in equilibrium with solid CaHfO₃ from the Materials Project, solid SrHfO₃ from the Materials Project, solid CaO from the Materials Project, solid CaCr₂O₄ from the Materials Project and solid SrCrO₄ from the Materials Project. Where the energy is below zero, the defect would form until it had moved the Fermi level. These energies put the crystal 8 meV per atom above its competing phases of other formulas, which is within the functional's error, so it is taken as level with them, which narrows the chemical potentials' range or fixes them.", "At a charge of 0 the defect can capture an electron from the conduction-band bottom, which frees 3.80 eV. Its luminescence isn't settled, since its levels aren't, so these numbers are only for information. The atoms then move, by 1.3 amu^½ Å in mass-weighted distance, and give 0.99 eV to phonons, so the emission peaks at 2.80 eV. Of that relaxation, 0.41 eV is the correction for the cell's size, mostly for the ions' polarisation beyond it. The motion and its forces are only those within the cell. By the forces that set off that motion, the phonons' mean energy is 80 meV, and so the Huang–Rhys factor is 12. That makes the band 0.66 eV wide at half its height in the cold, and 0.69 eV at 300 K. The two states' parabolas cross 2.0 eV up, which is the classical barrier to capture without light. Any error in HSE06's gap passes into these energies.", "At a charge of 0 and −2 at least one starting structure didn't settle, or rearranged the whole cell, and is left out. Where Cr has a partly filled d or f shell, its levels are less sure, since r²SCAN misplaces such a shell."]}, "run_times": {"this_property": ["Our DFT code, r²SCAN single point (20 atoms, 36 k-points): 23 s on 4 vCPUs (Intel Xeon).", "Our DFT code, HSE06 single point with band energies (20 atoms, 24 k-points, bands at 1 k-point): 90 s on 16 vCPUs (Intel Xeon).", "Our DFT code, r²SCAN single point with band energies (20 atoms, 84 k-points, bands at 4 k-points): 39 s on 4 vCPUs (Intel Xeon).", "Our DFT code, r²SCAN DFPT Γ-point phonons, permittivity and Born charges with their ground state (20 atoms, 36 k-points, further k-points of its own for the field's response): 93 s on 16 vCPUs (AMD EPYC).", "pydefect, finite-size charge corrections, 25 runs: 2 to 3 s each on 4 vCPUs, summing to 57 s.", "Its runs, timed or not, include those on the perfect crystal, and any on an element, but not those behind its hull of competing phases."]}}